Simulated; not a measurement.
{"formula": "BeTe", "space_group": "F-43m", "property": "relaxed structure and ground state", "method": {"name": "PBEsol", "program": "dft", "in_general": "The crystal is relaxed with density functional theory in a plane-wave PAW code, using PBEsol, a GGA functional, with spin. DFT starts from a learned potential's guess (PET-MAD or PET-OMat) where that lies near the starting structure, and from the starting structure too where the guess goes far. A few collinear magnetic orders are tried wherever a moment survives, and the relaxation keeps the starting symmetry unless such an order lowers it. All this is at 0 K, for perfectly ordered crystals, without zero-point energy, spin–orbit coupling, a Hubbard U or long-range dispersion forces.", "caveats": ["Spin–orbit coupling, which is left out, may narrow this gap. In our tests on 257 tellurides, pooled over methods from PBE and r²SCAN to hybrids and G₀W₀, it took 0.2 eV off the gap in the median, and up to 0.6."]}, "structure": {"cell": {"a": 5.606}, "sites": [["Be", "4a", 0, 0, 0], ["Te", "4c", 0.25, 0.25, 0.25]], "relaxed_in": "PBEsol", "starting_structure": "a calculated one from the Materials Project", "before_relaxation": {"space_group": "F-43m", "cell": {"a": 5.663}, "sites": [["Be", "4a", 0, 0, 0], ["Te", "4c", 0.25, 0.25, 0.25]]}}, "values": {"volume_Å3_per_atom": 22.02, "density_g_per_cm3": 5.15, "formation_energy_eV_per_atom": -0.351, "band_gap_eV": 1.84, "least_direct_gap_eV": 3.61, "magnetic_order": "none"}, "notes_on_the_results": {"notes": ["Relaxed BeTe: space group F-43m, 2 atoms in the primitive cell, 22.02 Å³ per atom, 5.15 g/cm³", "Neighbours: Be has 4 Te at 2.43 Å [BeTe₄ tetrahedron]. Te has 4 Be at 2.43 Å. The shortest Be–Be distance is 3.96 Å.", "Formation energy: −0.351 eV per atom, from hcp Be (space group P6_3/mmc) and trigonal Te (space group P3_121).", "Magnetism: no moments survive from a start with parallel spins.", "Band gap (PBEsol): 1.84 eV, indirect, from Γ to X. The least direct gap is 3.61 eV, at Γ. Spin–orbit coupling, which is left out, may narrow this gap. In our tests on 257 tellurides, pooled over methods from PBE and r²SCAN to hybrids and G₀W₀, it took 0.2 eV off the gap in the median, and up to 0.6."]}, "run_times": {"this_calculation": ["PBEsol single point, 2 runs (2 atoms): 1 s (6×6×6 k-mesh, spin-polarised) and 3 s (1,024 k-points) on 4 vCPUs (Intel Xeon).", "PBEsol relaxation (2 atoms, 6×6×6 k-mesh, 5 steps): 7 s on 4 vCPUs (Intel Xeon).", "PBEsol single point with band energies, 2 runs (2 atoms, 6×6×6 k-mesh): 1 s (bands at 11 k-points) and 3 s (bands at 68 k-points) on 4 vCPUs (Intel Xeon).", "Together these used 60 vCPU-seconds."]}}